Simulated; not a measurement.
{"formula": "Cs2ThI2Br4", "space_group": "I4/mmm", "property": "band gap", "method": {"name": "HSE06, without phonons or spin–orbit coupling, but for the values that name the coupling", "program": "dft"}, "notes": ["The change that spin–orbit coupling makes to the gap is from HSE06 made self-consistent with it."], "structure": {"cell": {"a": 8.015, "c": 11.608}, "sites": [["Cs", "4d", 0, 0.5, 0.25], ["Th", "2a", 0, 0, 0], ["I", "4e", 0, 0, 0.2648], ["Br", "8h", 0.2491, 0.2491, 0]], "relaxed_in": "r²SCAN+rVV10", "starting_structure": "a calculated one from the Alexandria database"}, "values": {"band_gap_eV": 4.48, "gap_type": "direct", "valence_top_at": "Γ", "conduction_bottom_at": "Γ", "least_direct_gap_eV": 4.48, "band_gap_with_spin_orbit_eV": 4.19, "least_direct_gap_with_spin_orbit_eV": 4.19}, "ground_state": {"method": "r²SCAN+rVV10", "program": "dft", "energy_above_hull_meV_per_atom": 7, "band_gap_eV": 3.94, "band_gap_with_spin_orbit_eV": 3.68, "magnetic_order": "none"}, "notes_on_the_results": {"on_the_method": {"known_error": "In our tests on ten ionic halides to which it gave 4 to 6 eV, HSE06 was 1.1 to 2.6 eV narrower than the measured band gap."}}, "run_times": {"this_property": ["HSE06 single point with band energies, 2 runs (9 atoms): 11 s (2×2×2 k-mesh, bands at 1 k-point) and 13 s (16 k-points, bands at 2 k-points) on 16 vCPUs.", "HSE06+SOC single point with band energies (9 atoms, 2×2×2 k-mesh, bands at 1 k-point): 34 s on 16 vCPUs (Intel Xeon).", "Together these used 15 vCPU-minutes."]}}